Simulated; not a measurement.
{"formula": "Rb3HSe2O8", "space_group": "C2/m", "property": "refractive index and optical absorption", "method": {"name": "r²SCAN by independent particles, moved to HSE06's gap, without excitons, local fields, phonons or spin–orbit coupling", "program": "dft", "known_error": "In our tests on 54 crystals with direct gaps over 1.2 eV, it missed the refractive index measured below the gap by 3% on average, while Abbe numbers were about a quarter too high, and absorption near the edge was often only half the measured."}, "notes": ["The remaining notes are on the crystal's structure and ground state.", "The gap in r²SCAN is typically 20 to 30% too narrow, by our tests."], "values": {"refractive_index_at_long_wavelengths": 1.61, "electronic_permittivity": 2.58, "refractive_index_at_589_nm": 1.62, "refractive_index_at_589_nm_by_polarisation": {"nearly perpendicular to the ab plane": 1.59, "along b": 1.62, "at 4° from a": 1.65}, "birefringence_at_long_wavelengths": 0.056, "birefringence_at_589_nm": 0.058, "abbe_number": 60, "onset_of_direct_absorption_at_1_per_μm_eV": 6.68, "onset_above_band_gap_eV": 0.74, "onset_of_direct_absorption_at_10_per_μm_eV": 7.14, "direct_absorption_at_589_nm_per_μm": 0, "efficiency_of_an_ideal_solar_cell_0.5_μm_thick_by_direct_absorption_percent": 0.0}, "structure": {"cell": {"a": 10.477, "b": 6.046, "c": 8.218, "beta": 113.29}, "sites": [["Rb", "2a", 0, 0, 0], ["Rb", "4i", 0.1974, 0, 0.6078], ["H", "2b", 0, 0.5, 0], ["Se", "4i", 0.4273, 0, 0.236], ["O", "4i", 0.2816, 0, 0.2635], ["O", "4i", 0.3886, 0, 0.0136], ["O", "8j", 0.0189, 0.2756, 0.3128]], "relaxed_in": "r²SCAN", "starting_structure": "a calculated one from the Materials Project"}, "ground_state": {"method": "r²SCAN", "program": "dft", "energy_above_hull_meV_per_atom": 0, "magnetic_order": "none"}, "notes_on_the_results": {"notes": ["Every transition is moved up by 1.26 eV, which makes the least direct gap 5.95 eV, as in HSE06. That is also its band gap.", "The transition across r²SCAN's least direct gap, at Γ, is forbidden or nearly so: its Kane energy 2|p|²/m is under 0.01 eV. The first transition at that point whose mean Kane energy is 1 eV or more lies 0.76 eV higher.", "Direct absorption that is under 1 per μm, but can still matter in a thick piece, begins at the least direct gap of 5.95 eV.", "Some polarisation reaches 1 per μm at 6.46 eV, and at 6.88 eV all of them do, a spread of 0.42 eV. The first polarisation lies along b and the last nearly perpendicular to the bc plane, 90° apart.", "Up to 13 eV, the mean ε₂, smoothed by 0.1 eV, has peaks of 2.1 at 8.3 eV, 2.8 at 10.1 eV and 3.2 at 11.8 eV.", "The onsets share the error of HSE06's gap. In our tests on crystals other than halides to which it gave 4 to 6 eV, HSE06 missed 14 measured band gaps by 0.4 eV on average, nearly always too narrow, and 28 edges of absorption by as much, either way."]}, "run_times": {"this_property": ["HSE06 single point with band energies (14 atoms, 3×3×3 k-mesh, bands at 5 k-points): 12 s on 16 vCPUs (Intel Xeon).", "r²SCAN single point with independent-particle optics (14 atoms, 72 k-points, 36-point k-mesh for the optics, 103 bands, k·p interpolation between the k-points): 36 s on 4 vCPUs (Intel Xeon).", "r²SCAN single point with independent-particle optics (14 atoms, 72 k-points, 1 k-point for the optics, 30 empty bands): 16 s on 4 vCPUs (Intel Xeon).", "Together these used 6.7 vCPU-minutes."]}}